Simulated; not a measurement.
{"formula": "TiV6Ga", "space_group": "Amm2", "property": "plasma frequency and Fermi velocity", "method": {"name": "r²SCAN", "program": "The DFT code and BoltzTraP2 26.3.1", "known_error": "In our tests on 28 metals, its plasma frequencies missed the measured ones by 13% in the median and were mostly too high, most of all in the magnets Fe and FeSn, at 1.7 and 2.6 times the measured."}, "notes": ["BoltzTraP2 interpolated the bands from 549 irreducible k-points. The sums over the Fermi surface are at 300 K, without spin–orbit coupling. The plasma frequency is Drude's, unscreened. All electrons are taken to have one mean free path λ, which isn't calculated. Correlations that make electrons heavier are left out.", "These are the figures of the magnetic order that is given, and can change much with that order.", "The remaining notes are on the crystal's structure and ground state.", "r²SCAN can give a metal moments that are too large, or that the real one lacks, and can choose the wrong order."], "values": {"plasma_frequency_eV": 2.45, "rms_fermi_velocity_1e5_m_per_s": 1.95, "resistivity_times_mean_free_path_1e-16_ohm_m2": 17.4, "lowest_plasma_frequency_eV": 2.34, "highest_plasma_frequency_eV": 2.63, "resistivity_times_mean_free_path_along_best_axis_1e-16_ohm_m2": 14.3, "resistivity_times_mean_free_path_along_worst_axis_1e-16_ohm_m2": 20.0}, "structure": {"cell": {"a": 4.237, "b": 6.14, "c": 8.681}, "sites": [["Ti", "2a", 0, 0, 0], ["V", "2a", 0, 0, 0.4884], ["V", "2b", 0.5, 0, 0.7498], ["V", "4d", 0, 0.2244, 0.7461], ["V", "4e", 0.5, 0.2392, 0.4974], ["Ga", "2b", 0.5, 0, 0.2443]], "relaxed_in": "r²SCAN", "starting_structure": "a calculated one from the Alexandria database"}, "ground_state": {"method": "r²SCAN", "program": "dft", "energy_above_hull_meV_per_atom": 65, "magnetic_order": "antiferromagnetic"}, "notes_on_the_results": {"notes": ["The plasma frequency is 2.63 eV along b, 2.37 along c and 2.34 along a, with a root mean square of 2.45. On their own k-mesh, these sums have 0.85 states per eV and atom at the Fermi level.", "The resistivity times λ is 14.3 × 10⁻¹⁶ Ω m² along b, 19.0 along a and 20.0 along c, with a harmonic mean of 17.4."]}, "run_times": {"this_property": ["r²SCAN single point with band energies, 3 runs (8 atoms, 768 k-points, spin-polarised): from 44 s (bands at 185 k-points) to 63 s (bands at 549 k-points) on 16 vCPUs (AMD EPYC), summing to 2.6 min.", "BoltzTraP2, band interpolation and Boltzmann transport, 2 runs (8 atoms, 14 bands): 8 s (185 irreducible k-points) and 9 s (549 irreducible k-points) on 4 vCPUs (AMD EPYC).", "Together these used 42 vCPU-minutes."]}}